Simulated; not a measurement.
{"formula": "Sc2(SeO3)2(SeO4)", "space_group": "P2_1/c", "property": "doping limits", "method": {"name": "r²SCAN supercells of the charged native defects, at one k-point, corrected for their size, and set against HSE06's band edges", "program": "VASP 6.6.1, with our DFT code for the band edges and the permittivity, and pydefect 0.10.1 for the correction", "known_error": "Where two crystals' limits differed by 0.75 eV or more, the one with the lower value had reached the higher measured carrier density in 26 of 26 p-type pairs, mostly against three oxides, and 36 of 47 n-type ones, and in wide gaps the limits can be too hopeful by 0.7 eV or more."}, "notes": ["A limit is the Fermi level at which the first of these native defects costs nothing, and says nothing of whether a dopant dissolves or is shallow.", "The remaining notes are on the crystal's structure and ground state.", "The gap in r²SCAN is typically 20 to 30% too narrow, by our tests."], "values": {"host_band_gap_eV": 5.67, "p_type_limit_above_valence_band_eV": 0.92, "n_type_limit_below_conduction_band_eV": null, "growth_for_these_limits": "the one that needs the least gas"}, "structure": {"cell": {"a": 6.555, "b": 10.881, "c": 12.775, "beta": 104.01}, "sites": [["Sc", "4e", 0.1991, 0.1602, 0.409], ["Sc", "4e", 0.2688, 0.7093, 0.5368], ["Se", "4e", 0.1397, 0.6478, 0.7794], ["Se", "4e", 0.2869, 0.1039, 0.0454], ["Se", "4e", 0.3207, 0.5304, 0.1491], ["O", "4e", 0.0701, 0.1954, 0.0011], ["O", "4e", 0.0808, 0.2208, 0.7714], ["O", "4e", 0.0896, 0.5089, 0.815], ["O", "4e", 0.1236, 0.6305, 0.0864], ["O", "4e", 0.2294, 0.5282, 0.4784], ["O", "4e", 0.2734, 0.725, 0.8833], ["O", "4e", 0.2901, 0.6357, 0.6934], ["O", "4e", 0.3121, 0.0743, 0.5531], ["O", "4e", 0.4124, 0.1808, 0.9611], ["O", "4e", 0.4913, 0.1319, 0.3688]], "relaxed_in": "r²SCAN", "starting_structure": "a measured one from the Crystallography Open Database"}, "ground_state": {"method": "r²SCAN", "program": "our DFT code", "energy_above_hull_meV_per_atom": 0, "magnetic_order": "none"}, "notes_on_the_results": {"notes": ["The limits are from vacancies of Sc, Se and O; the vacancies of whole SeO₄ and SeO₃ groups; interstitial Sc, Se and O; the antisites Sc on Se, Sc on O, Se on Sc, Se on O, O on Sc and O on Se. Of the sites of O, only three were calculated. Net charges are in brackets, with any spin. The elements' usual charges are no guide here, so each is taken with its electrons paired at growing charges of both signs, up to one that is too great for it, and beyond 4 only as far as its ions' full charges lead. One that involves only Sc keeps its usual charge, though. Unpaired electrons are tried where one of those states has a level for them. A listed state needn't be the defect's stable one anywhere in the gap, and at a high charge may include carriers that the host traps beside it. A defect that rebuilds its bonds in a way that wasn't calculated may cost less, which would make a limit too hopeful. No group was calculated as an interstitial. The supercell has 120 atoms, and its images lie 12.7 Å apart. There, at one mean-value k-point, away from Γ, VASP relaxed 288 defect structures with PBEsol, and then, with r²SCAN, each defect's best at each charge that it held. A relaxation stops, often at its first step in the second functional, once it is predicted to gain under 4 meV more in the first or 8 meV in the second, and that gain is counted. One that runs out of steps may have up to 50 meV left. The size correction (after Kumagai and Oba) uses a static permittivity of 6.9 to 11.3 by axis.", "Aligned by the mean electrostatic potential, HSE06's valence-band top lies 0.61 eV below r²SCAN's, and its conduction-band bottom 0.59 eV above r²SCAN's, whose gap is 4.47 eV with the supercell's settings. The chemical potentials are bounded by the crystal's competing phases, calculated in our DFT code with r²SCAN at 0 K, and by O₂ at 1000 K and 1 bar, with free energies from CODATA and the NIST-JANAF tables. Any lower form of its own formula is ignored.", "p-type limit: 0.92 eV, counted from the valence-band top into the gap. With the Fermi level there, the O vacancy (2+) costs nothing. This is with chemical potentials, counted from the elements at 0 K, of −9.59 eV for Sc, −1.04 eV for Se and −0.54 eV for O, in equilibrium with solid Sc₂(SeO₃)₃ from the Materials Project and solid SeO₂ from the Materials Project. By these energies the crystal can't form from O₂ at 1000 K and 1 bar (−1.10 eV for O), so the growth that needs the least of that gas is taken, whether or not it is the best. For p-type doping it is usually the worst.", "In that growth, with the Fermi level at the valence-band top, the formation energies, in the order in which the donors would pin it, are −1.84 eV for the O vacancy (2+), −1.74 eV for interstitial Se (2+), −3.37 eV for Se on O (4+), −2.54 eV for interstitial Se (4+), −1.89 eV for interstitial Sc (3+), −1.25 eV for the SeO₄ vacancy (2+), −1.67 eV for Se on O (3+, spin 1/2), −0.99 eV for the SeO₃ vacancy (2+), −1.22 eV for interstitial Se (3+, spin 1/2), −0.99 eV for Se on Sc (3+), −0.52 eV for Se on Sc (2+, spin 1/2), −0.23 eV for Se on Sc (+), −0.13 eV for the O vacancy (+, spin 1/2), −0.17 eV for Se on O (2+), −0.04 eV for Sc on Se (4+, spin 1/2), 0.03 eV for Sc on O (4+, spin 1/2), 0.06 eV for interstitial Sc (2+, spin 1/2), 0.21 eV for Sc on O (5+), 0.19 eV for Sc on Se (3+), 0.92 eV for Sc on O (3+), 0.79 eV for interstitial O (2+), 1.07 eV for Sc on Se (2+, spin 1/2), 0.65 eV for interstitial O (+, spin 1/2), 0.67 eV for interstitial Se (+, spin 1/2), 1.83 eV for the Se vacancy (2+), 1.94 eV for Sc on O (2+, spin 1/2), 4.09 eV for O on Se (4+, spin 1), 4.49 eV for O on Se (3+, spin 1/2), 1.81 eV for Se on O (+, spin 1/2), 2.02 eV for the Se vacancy (+, spin 1/2), 5.31 eV for O on Se (2+, spin 1), 2.69 eV for Sc on Se (+), 3.94 eV for Sc on O (+), 5.01 eV for O on Sc (+, spin 1) and 6.41 eV for O on Se (+, spin 1/2). Where a defect costs more at a greater charge, by these energies it never takes that charge with the Fermi level in the gap. For a lower form of Sc on O (3+) and a lower form of Sc on O (5+) there is only a rough estimate from PBEsol, by which each would pin the Fermi level later. Around the O vacancy (2+), one O atom nearby moves 2.2 Å, into the empty site (so that the vacancy is then on that atom's site), and then has 1 Se at 1.69 Å, and one O and one Se have formed a bond of 1.95 Å.", "n-type limit: not settled, since a calculation gave no energy for the Se vacancy (6−), the SeO₄ vacancy (2−) and interstitial Se (4−) and the whole cell rearranged around one form of the O vacancy (4−), interstitial O (4−), one form of O on Sc (5−) and O on Se (8−), which might pin first. The structures that did settle put it at 2.01 eV or more, counted from the conduction-band bottom into the gap. With the Fermi level at that value, the O vacancy (2−) and Se on Sc (3−) cost nothing. This is with chemical potentials, counted from the elements at 0 K, of −8.92 eV for Sc, −1.49 eV for Se and −0.54 eV for O, in equilibrium with solid Sc₂(SeO₃)₃ from the Materials Project. By these energies the crystal can't form from O₂ at 1000 K and 1 bar (−1.10 eV for O), so the growth that needs the least of that gas is taken, whether or not it is the best. For p-type doping it is usually the worst.", "In that growth, with the Fermi level at the conduction-band bottom, the formation energies, in the order in which the acceptors would pin it, are −4.02 eV for the O vacancy (2−), −6.04 eV for Se on Sc (3−), −5.89 eV for the Sc vacancy (3−), −3.51 eV for interstitial O (2−), −4.69 eV for Sc on Se (3−), −3.03 eV for Se on Sc (2−, spin 1/2), −6.00 eV for O on Sc (4−, spin 1/2), −7.42 eV for O on Sc (5−), −5.92 eV for the Se vacancy (4−), −4.04 eV for the O vacancy (3−, spin 1/2), −2.66 eV for the SeO₃ vacancy (2−), −5.07 eV for the O vacancy (4−), −3.66 eV for the Se vacancy (3−, spin 1/2), −4.64 eV for O on Se (4−), −3.43 eV for O on Sc (3−), −2.25 eV for the Sc vacancy (2−, spin 1/2), −1.02 eV for the O vacancy (−, spin 1/2), −1.93 eV for Sc on Se (2−, spin 1/2), −1.86 eV for the Se vacancy (2−), −0.90 eV for interstitial O (−, spin 1/2), −0.75 eV for Se on Sc (−), −2.26 eV for Sc on O (3−), −1.47 eV for interstitial Se (2−), −2.90 eV for Se on O (4−), −2.10 eV for O on Se (3−, spin 1/2), −1.27 eV for O on Se (2−), −1.25 eV for O on Sc (2−, spin 1/2), −0.77 eV for Se on O (2−), −0.36 eV for Sc on Se (−), −0.50 eV for Se on O (3−, spin 1/2), 0.26 eV for Sc on O (2−, spin 1/2), 0.58 eV for interstitial Se (−, spin 1/2), 0.59 eV for the Se vacancy (−, spin 1/2), 0.83 eV for the SeO₃ vacancy (−, spin 1/2), 1.10 eV for O on Se (−, spin 1/2), 2.10 eV for O on Sc (−) and 2.21 eV for Sc on O (−). Where a defect costs more at a greater charge, by these energies it never takes that charge with the Fermi level in the gap. For the SeO₄ vacancy (4−), the SeO₃ vacancy (4−), a lower form of Sc on O (3−), a lower form of Se on O (4−), O on Se (6−) and O on Se (5−) there is only a rough estimate from PBEsol, by which each would pin the Fermi level later. Around the O vacancy (2−), one O atom nearby moves 1.2 Å, and then has 1 Sc at 1.90 Å and 1 Se at 1.94 Å.", "HSE06 often falls short in a gap this wide. DD-RSH-CAM, a hybrid whose exact exchange follows the crystal's screening in r²SCAN, puts the band edges 7.7 eV apart, by our DFT code and without spin–orbit coupling. In oxides that is often 0.5 eV or more too wide. With its edges in place of HSE06's, the same defects would give a p-type limit of 2.06 eV. In our tests on four oxides and nitrides, published n-type limits lay within about 0.2 eV of DD-RSH-CAM's, and three p-type ones between the two hybrids'.", "The Se vacancy (4+), the Se vacancy (3+), the O vacancy (4+), the O vacancy (3+), the SeO₄ vacancy (4+), the SeO₄ vacancy (3+), the SeO₃ vacancy (4+), the SeO₃ vacancy (3+), interstitial Se (6+), interstitial Se (5+), interstitial O (4+), interstitial O (3+), Se on O (6+), Se on O (5+), O on Sc (3+), O on Sc (2+), O on Sc (4+) and O on Se (5+) are left out, since each doesn't hold that charge here, and takes electrons from the valence band or from distant atoms. Se on O (−) is left out, since it doesn't hold that charge here, and gives electrons to the conduction band or to distant atoms. Whether a defect holds a charge was tested only in PBEsol or r²SCAN, so a state that is left out might be held with the Fermi level between r²SCAN's band edge and HSE06's. One of the runs for each of interstitial Se (4+), Sc on Se (3+), Se on O (6+), O on Se (2+, spin 1), the Se vacancy (4−), the O vacancy (2−), the O vacancy (4−), interstitial O (2−), Sc on Se (−), Sc on Se (3−), Se on Sc (2−, spin 1/2), Se on O (4−), O on Sc (3−), O on Sc (5−), O on Se (4−), O on Se (6−) and O on Se (8−) gave no usable energy, so a cheaper form may have been missed."]}, "run_times": {"this_property": ["Our DFT code, r²SCAN single point (60 atoms, 16 k-points): 17 s on 16 vCPUs (AMD EPYC).", "Our DFT code, HSE06 single point with band energies (60 atoms, 6 k-points, bands at 4 k-points): 6.6 min on 32 vCPUs (AMD EPYC).", "Our DFT code, r²SCAN single point with band energies (60 atoms, 30 k-points, bands at 4 k-points): 25 s on 16 vCPUs (AMD EPYC).", "Our DFT code, r²SCAN DFPT Γ-point phonons, permittivity and Born charges with their ground state (60 atoms, 16 k-points, further k-points of its own for the field's response): 7.9 min on 16 vCPUs (AMD EPYC).", "pydefect, finite-size charge corrections, 336 runs: 2 to 4 s each on 4 vCPUs, summing to 16 min.", "Our DFT code, r²SCAN DFPT permittivity and Born charges with their ground state (60 atoms, 16 k-points, further k-points of its own for the field's response): 43 s on 16 vCPUs (AMD EPYC).", "Our DFT code, RPA@r²SCAN dielectric matrix at one q-point with its ground state (60 atoms, 2 k-points, 3,688 empty bands, 100 eV screening cutoff): 10 min on 16 vCPUs (AMD EPYC).", "Our DFT code, DD-RSH-CAM single point (60 atoms, 6 k-points): 4.7 min on 32 vCPUs (AMD EPYC).", "Our DFT code, DD-RSH-CAM's screened stand-in single point with band energies (60 atoms, 6 k-points, bands at 4 k-points): 9.2 min on 32 vCPUs (AMD EPYC).", "Its runs, timed or not, include those on the perfect crystal, and any on an element, but not those behind its hull of competing phases."]}}